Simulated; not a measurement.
{"formula": "C15H12Br2N2O3", "space_group": "Cc", "property": "point defect", "of": {"defect": "S on O's site", "site": ["O", "4a", 0.4569, 0.2148, 0.6253]}, "method": {"name": "r²SCAN+rVV10 supercell at one k-point, searched from several starting structures in PBEsol, corrected for its size, and set against HSE06's band edges", "program": "VASP 6.6.1, with our DFT code for the band edges and the permittivity, and pydefect 0.10.1 for the correction"}, "notes": ["Charges from +2 to −2 were calculated, in a supercell of 136 atoms whose images lie 10.4 Å apart. There, at one mean-value k-point, away from Γ, VASP relaxed 18 defect structures with PBEsol, and then, with r²SCAN+rVV10, the best at each charge that the defect held. A relaxation stops, often at its first step in the second functional, once it is predicted to gain under 4 meV more in the first or 8 meV in the second, and that gain is counted. One that runs out of steps may have up to 50 meV left. The size correction (after Kumagai and Oba) uses a static permittivity of 3.3 to 4.9 by axis. Of three sites it is on the one that is lowest at a charge of 0, by 0.37 and 0.53 eV in PBEsol. Its other charges were started only there, and on another site its levels may differ.", "An electron that might trap itself beside it wasn't sought. Only the nearest neighbours are listed, so longer bonds may be left out. HSE06 often makes so wide a gap too narrow, by a few tenths of an eV or, in the widest, by over 2 eV, so levels may lie further from one edge or both than is given, and one just inside the true gap may be missed. The edges' error also passes into the formation energies of charged states, and of those with a shallow or localised carrier.", "The remaining notes are on the crystal's structure and ground state.", "In a crystal of molecules, the gap in r²SCAN+rVV10 was typically 35 to 45% narrower than by G₀W₀ in our tests."], "caution": "Some of these results are doubtful; see the notes after them.", "structure": {"cell": {"a": 10.434, "b": 12.882, "c": 10.793, "beta": 94.83}, "sites": [["C", "4a", 0, 0.0243, 0], ["C", "4a", 0.0058, 0.1066, 0.0832], ["C", "4a", 0.0199, 0.2746, 0.2472], ["C", "4a", 0.1499, 0.3526, 0.8026], ["C", "4a", 0.159, 0.2643, 0.7308], ["C", "4a", 0.1933, 0.3483, 0.928], ["C", "4a", 0.2112, 0.1715, 0.7798], ["C", "4a", 0.2455, 0.2587, 0.981], ["C", "4a", 0.2547, 0.1694, 0.9079], ["C", "4a", 0.3034, 0.0744, 0.9658], ["C", "4a", 0.3543, 0.1817, 0.3686], ["C", "4a", 0.3984, 0.3662, 0.3418], ["C", "4a", 0.4019, 0.2815, 0.4232], ["C", "4a", 0.4452, 0.4626, 0.3792], ["C", "4a", 0.4552, 0.297, 0.5466], ["H", "4a", 0.0137, 0.3508, 0.2901], ["H", "4a", 0.0397, 0.0499, 0.531], ["H", "4a", 0.0529, 0.0959, 0.1754], ["H", "4a", 0.1205, 0.2526, 0.2431], ["H", "4a", 0.1064, 0.4226, 0.7625], ["H", "4a", 0.2531, 0.0299, 0.7626], ["H", "4a", 0.2774, 0.2542, 0.079], ["H", "4a", 0.3309, 0.0746, 0.0657], ["H", "4a", 0.3582, 0.3538, 0.2472], ["H", "4a", 0.3728, 0.1059, 0.5396], ["H", "4a", 0.4383, 0.4732, 0.8143], ["H", "4a", 0.4701, 0.2827, 0.8007], ["O", "4a", 0.2174, 0.0884, 0.7067], ["O", "4a", 0.3208, 0.1724, 0.2569], ["O", "4a", 0.4569, 0.2148, 0.6253], ["N", "4a", 0.3088, 0.0072, 0.397], ["N", "4a", 0.349, 0.0981, 0.4467], ["Br", "4a", 0.0904, 0.2657, 0.5631], ["Br", "4a", 0.1716, 0.4679, 0.027]], "relaxed_in": "r²SCAN+rVV10", "starting_structure": "a measured one from the Crystallography Open Database"}, "values": {"host_band_gap_eV": 3.19, "stable_charges": [0], "transition_levels": [], "formation_energy_with_fermi_level_at_valence_band_top_eV": {"0": 0.1}, "formation_energy_with_fermi_level_in_mid_gap_eV": 0.1, "growth_for_these_energies": {"chemical_potentials_from_elements_at_0_K_eV": {"S": 0.0, "O": -2.08}, "in_equilibrium_with": ["the phases into which the crystal would decompose, in its place", "elemental C", "elemental S", "solid CO₂ from the Materials Project", "solid H₂O from the Materials Project", "solid NH₄Br from the Materials Project"]}}, "ground_state": {"method": "r²SCAN+rVV10", "program": "our DFT code", "energy_above_hull_meV_per_atom": 325, "magnetic_order": "none"}, "notes_on_the_results": {"notes": ["Aligned by the mean electrostatic potential, HSE06's valence-band top lies 0.37 eV below r²SCAN+rVV10's, and its conduction-band bottom 0.36 eV above r²SCAN+rVV10's, whose gap is 2.45 eV with the supercell's settings. Unless it is said below, a deep level stays put while those edges move, so its depth changes by that edge's shift.", "The defect is neutral at every Fermi level, with no level in the gap. No positive state was found to be stable in the gap (though the crossing (+1/0) lies only 0.26 eV inside the valence band).", "At a charge of 0, it has 2 C at 1.74 to 1.78 Å, where O had 2 C at 1.36 to 1.43 Å, and lies 0.4 Å off the site, and 2 H atoms have moved 0.8 to 0.9 Å off their sites.", "By these energies the crystal can't form from Br₂, H₂, N₂ and O₂ at 1000 K and 1 bar (−1.08 eV for Br, −0.71 eV for H, −1.03 eV for N and −1.10 eV for O), so, of the growths that its competing phases allow, the one that needs the least of those gases is taken, whether or not it is the best. These energies put the crystal 325 meV per atom above its competing phases of other formulas, so it is taken as level with them, which narrows the chemical potentials' range or fixes them.", "At a charge of +2 at least one starting structure didn't settle, or rearranged the whole cell, and is left out.", "These numbers aren't settled, and are only for information. With the Fermi level at the valence-band top, the formation energy came out at 0.37 eV at a charge of +1.", "With the Fermi level at the valence-band top, the formation energy is 1.34 eV at a charge of +2. By these runs that charge is never stable, and in a larger cell the defect may not keep it.", "No growth is in equilibrium with so unstable a crystal. Its own atoms' chemical potentials are on average 0.32 eV higher than those that are used, and one element's may be many times that, which would shift the formation energies, but not the levels. The supercell's shape and volume were held, and the strain around this S reaches its images, so the formation energies may be too high or too low.", "The remaining notes are on the crystal's structure and ground state.", "Its volume ends 6% smaller than in the measured structure from which it began. The calculation leaves out thermal and zero-point expansion."], "on_the_method": {"known_error": "This sort of defect wasn't checked systematically, but donors' levels deeper than 0.1 eV were 0.4 eV from measured ones on average, and anion vacancies' 0.6 eV; formation energies were 0.5 eV off for Schottky and Frenkel pairs, nearly all in halides, and a like calculation of neutral oxygen vacancies was 0.8 eV off."}}, "run_times": {"this_property": ["Our DFT code, r²SCAN single point, 2 runs (68 atoms): 25 s (18 k-points) and 53 s (63 k-points) on 16 vCPUs (Intel Xeon).", "Our DFT code, r²SCAN single point with band energies, 3 runs (68 atoms): from 22 s (18 k-points, bands at 12 k-points) to 48 s (18 k-points, bands at 52 k-points) on 16 vCPUs (Intel Xeon), summing to 98 s.", "Our DFT code, HSE06 single point with band energies (68 atoms, 18 k-points, bands at 1 k-point): 4.3 min on 32 vCPUs (Intel Xeon).", "Our DFT code, r²SCAN DFPT Γ-point phonons, permittivity and Born charges with their ground state (68 atoms, 30 k-points, further k-points of its own for the field's response): 17 min on 16 vCPUs (Intel Xeon).", "pydefect, finite-size charge corrections, 16 runs: 2 to 5 s each on 4 vCPUs, summing to 47 s.", "Its runs, timed or not, include those on the perfect crystal, and any on an element, but not those behind its hull of competing phases."]}}